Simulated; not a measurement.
{"formula": "C6H8CdClO3P", "space_group": "C2/c", "property": "orbital make-up of the electronic states", "method": {"name": "r²SCAN+rVV10, with Löwdin's projections of the states", "program": "our DFT code", "known_error": "In our tests on 61 crystals, our DFT code and VASP agreed within 0.05 eV on a centre and 1 point on a share nine times in ten, but another choice of orbitals often changes a share by 10 to 60% of itself, and typically moves a centre by 0.1 eV, or by 0.3 for an early metal's d and 0.7 for a metal's p."}, "notes": ["Our DFT code projects the states on free atoms' orbitals, made orthogonal by Löwdin's method, and our own script averages over energy, so counts and shares are approximate.", "A shell's centre is the mean energy of the middle 80% of its filled states, over all its element's atoms, and its marks are the means around their 10% and 90% points. Its count includes its share of the bonds, so a formally empty shell has one too.", "What a shell has below the lowest energy that is counted, as in the 2s bands of N, O and F, is left out, so its count can be short.", "In our tests against measurement (in arXiv:1505.05245 and arXiv:2007.11150), r²SCAN put the d states of Zn and Cd 1.6 to 3.2 eV too high.", "Energies are from the valence-band top, and states are counted down to −12 eV, or −17 for Cd 4d. A shell may have gaps between its marks, so its centre is a mean and needn't be a level. Weight in a distant band can pull a mark far out, and the centre too.", "The shares of the highest filled and the lowest empty state are means over any states that are degenerate with them. Those within 0.3 eV can differ, since a flatter band nearby can outweigh that state.", "The rest of the states lies in shells that aren't named, such as most elements' outer s, or in no orbital, as between the atoms. At the lowest empty state it is so large that the named shells are a poor description. Most metals' empty p shells aren't projected on, so their neighbours' counts and shares take in part of that weight.", "The remaining notes are on the crystal's structure and ground state.", "The gap in r²SCAN+rVV10 is typically 20 to 30% too narrow, by our tests."], "structure": {"cell": {"a": 24.742, "b": 5.821, "c": 13.741, "beta": 120.34}, "sites": [["Cd", "4a", 0, 0, 0], ["Cd", "4e", 0, 0.2323, 0.25], ["H", "8f", 0.058, 0.4333, 0.998], ["H", "8f", 0.061, 0.3933, 0.1125], ["H", "8f", 0.076, 0.2447, 0.8644], ["H", "8f", 0.1644, 0.0693, 0.2491], ["H", "8f", 0.1606, 0.212, 0.0665], ["H", "8f", 0.1705, 0.3935, 0.3804], ["H", "8f", 0.2146, 0.1193, 0.5413], ["H", "8f", 0.2204, 0.4446, 0.6711], ["C", "8f", 0.1605, 0.2672, 0.8102], ["C", "8f", 0.1911, 0.0804, 0.7956], ["C", "8f", 0.1945, 0.4622, 0.8689], ["C", "8f", 0.2108, 0.2183, 0.1005], ["C", "8f", 0.2413, 0.0311, 0.0867], ["C", "8f", 0.2444, 0.4113, 0.1598], ["P", "8f", 0.0793, 0.2606, 0.7653], ["O", "8f", 0.0481, 0.0447, 0.6959], ["O", "8f", 0.0488, 0.4864, 0.708], ["O", "8f", 0.0621, 0.312, 0.0501], ["Cl", "8f", 0.0825, 0.2163, 0.4635]], "relaxed_in": "r²SCAN+rVV10", "starting_structure": "a measured one from the Crystallography Open Database"}, "values": {"filled_shells": {"Cd 4d": {"electrons_per_atom": 10.0, "centre_eV": -6.71, "lower_mark_eV": -7.4, "upper_mark_eV": -5.0}, "H 1s": {"electrons_per_atom": 0.7, "centre_eV": -5.32, "lower_mark_eV": -9.1, "upper_mark_eV": -2.0}, "C 2p": {"electrons_per_atom": 2.9, "centre_eV": -3.93, "lower_mark_eV": -8.8, "upper_mark_eV": -0.5}, "P 3p": {"electrons_per_atom": 1.7, "centre_eV": -5.71, "lower_mark_eV": -8.5, "upper_mark_eV": -2.8}, "O 2p": {"electrons_per_atom": 5.1, "centre_eV": -3.68, "lower_mark_eV": -7.6, "upper_mark_eV": -1.5}, "Cl 3p": {"electrons_per_atom": 5.7, "centre_eV": -1.73, "lower_mark_eV": -3.5, "upper_mark_eV": -1.1}}, "shares_within_0.3_eV_of_the_valence_band_top_percent": {"C 2p": 96, "O 2p": 2, "H 1s": 1, "Cl 3p": 1, "the rest": 1}, "shares_within_0.3_eV_of_the_conduction_band_bottom_percent": {"C 2p": 61, "P 3p": 9, "H 1s": 3, "O 2p": 2, "Cl 3p": 2, "the rest": 23}, "shares_of_the_highest_filled_state_percent": {"C 2p": 97, "O 2p": 2, "the rest": 1}, "shares_of_the_lowest_empty_state_percent": {"C 2p": 31, "P 3p": 11, "Cl 3p": 5, "H 1s": 4, "O 2p": 2, "the rest": 47}}, "ground_state": {"method": "r²SCAN+rVV10", "program": "our DFT code", "energy_above_hull_meV_per_atom": 132, "magnetic_order": "none"}, "run_times": {"this_property": ["Our DFT code, r²SCAN+rVV10 single point with density of states (80 atoms, 5×5×5 k-mesh, 11×11×11 k-mesh for the density of states): 12 min on 16 vCPUs (AMD EPYC)."]}}